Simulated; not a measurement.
{"property": "binding of a point defect to a dislocation", "host": "GaP", "host_structure": "zinc-blende", "dislocation": "90° Shockley partial", "burgers_vector": "1/6⟨112⟩, 2.23 Å long", "line": "⟨110⟩", "glide_plane": "{111}", "core": "Ga core", "form": "glide set, with the double-period reconstruction", "defect": "Mg in place of Ga", "series": ["Substitutes for Ga, and its vacancy, at the 90° Shockley partial (Ga core; double period) in GaP, by defect", "Mg in place of Ga at the dislocations of GaP, by dislocation"], "definition": "The defect's energy in the perfect crystal less that at its best place found at the core, each over the same cell without it, so that a positive value means attraction. The defect is defined by the atoms added and removed, and may take any shape. The main value has the Fermi level at the middle of each method's own gap, and on each side the charge that HSE06 makes stable there, among those found. The cores' own bands keep their filling.", "cell": "A periodic cell of 576 atoms, 15.4 Å long along the line, has two straight dislocations of opposite sign, joined by a ribbon of intrinsic stacking fault. Each lies 19 Å from the nearest other, and the cell was strained to cancel its mean stress, except along the line. The two cores are chemically unlike, and can carry opposite charges, which shifts each one's electrostatic potential. One dislocation takes the defect.", "method": "Plane-wave PAW DFT in our DFT code, at 0 K, with no vibrations or spin–orbit coupling. Every run has a cutoff of 330 eV (the middle of its fade, and below the program's default for many elements) and Gaussian smearing of 0.01 eV. r²SCAN relaxed the structures, at its own lattice. The values in HSE06 and a dielectric-dependent r²SCAN hybrid (10.7% exact exchange, which is 1/ε∞ in r²SCAN) are single points on those. Each supercell's energy follows our DFT code's search for lower electronic states, magnetic ones included. The reference is a perfect supercell of 576 atoms with the same length along the line. Forces are under 0.02 eV/Å, at the k-point (¼, ¼, ¼). Charged cells have Kumagai and Oba's correction, with r²SCAN's static permittivity (a mean of 11.4), and the two cells are aligned by the potential at the atoms farthest from the cores. A charge counts only where our own test finds its carriers bound to the defect, and not spread through the cell or along a core. A carrier that only a hybrid's own relaxation would trap is missed.", "search": "At the core the learned potential PET-MAD made 64 relaxations, from unlike sites and from random leaps. At each charge of the main search another learned potential relaxed 44 starts. DFT relaxed 25 structures: the lowest of those and some sites picked for their strain or bonding, and at other charges its own lowest and some with a bond opened. The perfect crystal was searched likewise, with 3 in DFT.", "known_errors": "This kind of calculation missed its small check against measurements. In Si, r²SCAN binds neutral O 44% and neutral B 90% more strongly than measured, and neutral Au 53% more weakly, though measurements average over sites. A weaker check of sites, mostly against images of nitride alloys, passed with 9 of 10: in eight cases in GaN, AlN and diamond (four from one experiment) r²SCAN puts the solute on the observed side of the core, as its size alone would, and in GaN it picks the dislocation that gathers more Al, but not the one that gathers more Mg. Binding energies in other hosts, and the charge levels, are unchecked. In 15 repeats, a cell with 1.8 times the atoms changed r²SCAN's binding by 0.025 eV (3%) on average, and by up to 0.08 eV (20%) for a charged dopant in GaAs. In 5, a longer line changed it by 0.016 eV (1%) on average. In 29 random cases, two searches from different seeds, one twice as wide and neither with exchanges of atoms, gave main values within 0.05 eV in 25. For a vacancy and an interstitial in SiC they differed by 0.6 and 0.7 eV (19 and 66%). In 6 cases the energy at some charge differed by over 0.1 eV, so the other charges and the levels are less sure. On 67 bindings in 14 semiconductors, r²SCAN in VASP differed by 0.024 eV (2%) on average, and at most by 0.18 eV (43%), for Cu in InP. That leaves out five in which VASP ended in another spin state, and those in which it gave no value. In 58 tests of r²SCAN, PBEsol and RPBE on small cells, these settings gave forces within 0.5% of those at 600 eV with the default cores.", "doubts": ["A charged defect's binding here includes the electrostatic potential of a charged line, which depends on the distance to the other core, and in a real crystal on its screening."], "charge": {"at_the_core": -1, "in_the_perfect_crystal": -1}, "binding_energy_eV": {"r²SCAN": 0.25, "HSE06": 0.24, "dielectric-dependent r²SCAN hybrid": 0.26}, "agreement": "All find attraction. They span 0.02 eV, or 8% of their mean size.", "by_charge": {"+3": {"r²SCAN at the core": "3 P at 2.40–2.45 Å, 0.0 μB, but not stable while the clean core is neutral, so the core itself may hold these carriers", "r²SCAN in the perfect crystal": "not calculated"}, "+2": {"r²SCAN at the core": "4 P at 2.45–3.06 Å, 1.0 μB, but not stable while the clean core is neutral, so the core itself may hold these carriers", "r²SCAN in the perfect crystal": "not calculated"}, "+1": {"r²SCAN at the core": "4 P at 2.45–3.06 Å, 0.0 μB", "r²SCAN in the perfect crystal": "leaves holes in a band"}, "0": {"r²SCAN at the core": "4 P at 2.50–2.53 Å, 1.0 μB", "r²SCAN in the perfect crystal": "leaves holes in a band"}, "−1": {"r²SCAN at the core": "4 P at 2.49–2.54 Å, 0.0 μB", "r²SCAN in the perfect crystal": "4 P at 2.46 Å, 0.0 μB", "binding_eV": {"r²SCAN": 0.25, "HSE06": 0.24}}}, "charge_levels": {"about": "Transitions between the charges that count, in eV above the perfect crystal's valence edge, so with no shallow, hydrogen-like ones. HSE06 has only the charges that r²SCAN makes stable, or nearly so, in or near its gap, at the core or in the crystal. The core's are given only within the window in which the clean core stays neutral, as judged by the clean array's bands and by opening a bond to trap two carriers.", "r²SCAN": {"crystal's_gap": 1.85, "in_the_perfect_crystal": "none found", "window": [0.45, 1.27], "at_the_core": {"+1/−1": 0.77}, "binding_eV_with_the_Fermi_level_at_the_window's_ends": [0.9, 0.25]}, "HSE06": {"crystal's_gap": 2.23, "in_the_perfect_crystal": "none found", "window": [0.75, 1.72], "at_the_core": {"+1/−1": 1.09}, "binding_eV_with_the_Fermi_level_at_the_window's_ends": [0.93, 0.24]}}, "by_place": {"about": "r²SCAN's binding at each unlike place that it relaxed, with the charge −1 there and in the perfect crystal. It leaves out 4 where the defect didn't hold that charge or the other dislocation changed, which may be lower.", "columns": ["x from the core's middle (Å)", "y", "the clean site's volume (% over the crystal's)", "nearest atoms", "binding (eV)"], "rows": [[-0.2, -2.5, 7.1, "4 P at 2.49–2.54 Å", 0.25], [0.0, -2.5, 5.9, "4 P at 2.48–2.57 Å", 0.15], [8.8, -8.9, 0.0, "4 P at 2.46–2.47 Å", 0.0, "between the dislocations"], [2.0, 3.8, -5.1, "4 P at 2.44–2.45 Å", -0.63]]}, "structures_in_r²SCAN": {"about": "Of the main states. Atoms are given in Å from the guest, with z along the line, and at the core y normal to {111}. The crystal's nearest neighbours are 2.36 Å apart. A Löwdin charge depends on its basis, and suits only a comparison of the two places.", "clean_core": {"period_ang": 7.71, "in_7.71_ang_of_line": {"rings_of_3_4_5_or_7_atoms": {"5": 4, "7": 8}, "atoms_without_their_four_usual_neighbours": {"Ga bonded to 1 Ga and 3 P": 4}}, "shortest_and_longest_bonds_ang": {"Ga–P": [2.31, 2.51], "Ga–Ga": [2.46, 2.46]}, "least_and_greatest_bond_angle_deg": [93, 137]}, "at_the_core": {"ang_from_the_core's_middle": 2.5, "side": "away from the extra half-plane (stretched)", "clean_site's_Voronoi_volume_percent_over_the_crystal's": 7.1, "clean_site's_neighbours": {"P": 4}, "electron's_potential_energy_at_the_clean_site_over_the_far_atoms'_eV": 0.12, "nearest_atoms": "4 P at 2.49–2.54 Å", "ang_off_its_site": 0.06, "host_atoms_that_moved_over_0.3_bonds": 0, "Lowdin_charge_e": 1.45, "moment_added_to_the_cell_muB": 0.0, "charge_correction_eV": 0.06, "atoms": ["Mg 0.00 0.00 0.00", "P -0.75 2.36 -0.30", "P -2.36 -0.86 0.09", "P 1.40 -0.80 -1.93", "P 1.43 -0.82 1.93", "Ga 0.66 3.24 1.31", "Ga 0.35 0.00 3.84", "Ga -2.21 -3.19 0.09", "Ga 0.35 0.00 -3.87", "Ga 1.29 -3.15 -1.88", "Ga -3.45 -0.04 -1.83", "Ga 1.30 -3.17 1.97", "Ga -3.42 -0.03 2.03", "Ga 3.66 -0.05 -1.85", "Ga -0.52 3.27 -2.47", "Ga 3.71 -0.08 2.00"]}, "in_the_perfect_crystal": {"nearest_atoms": "4 P at 2.46 Å", "ang_off_its_site": 0.0, "host_atoms_that_moved_over_0.3_bonds": 0, "Lowdin_charge_e": 1.44, "moment_added_to_the_cell_muB": 0.0, "charge_correction_eV": 0.06, "atoms": ["Mg 0.00 0.00 0.00", "P 1.17 -0.82 2.00", "P 1.17 -0.82 -2.00", "P -2.32 -0.82 0.00", "P 0.00 2.46 0.00", "Ga 0.03 -0.02 3.86", "Ga 0.03 -0.02 -3.86", "Ga -3.36 -0.02 1.92", "Ga -3.36 -0.02 -1.92", "Ga -1.10 3.17 1.92", "Ga -1.10 3.17 -1.92", "Ga -2.25 -3.15 0.00", "Ga 2.22 3.17 0.00", "Ga 1.13 -3.15 -1.95", "Ga 3.34 -0.02 -1.95", "Ga 1.13 -3.15 1.95", "Ga 3.34 -0.02 1.95"]}}, "run_times": ["r²SCAN relaxation of the host alone in the dipole's cell, with a search for lower electronic states, in our DFT code (576 atoms): 44 s on one H200.", "a search of a defect's sites and shapes, with the learned potential PET-MAD, 2 runs (576 atoms): 211 to 238 s each on 16 vCPUs (AMD EPYC).", "r²SCAN relaxation of the defect in the dipole's cell, with a search for lower electronic states, in our DFT code, 25 runs (576 atoms): 44 to 148 s each on one H100.", "relaxations with a learned potential, and not DFT, 8 runs (576 atoms): 3 to 9 s each on one shared H100.", "r²SCAN relaxation of the host after the guest has left, in the dipole's cell, with a search for lower electronic states, in our DFT code, 3 runs (576 atoms): 52 to 70 s each on one H100.", "HSE06 single point of the defect in the dipole's cell, with a search for lower electronic states, in our DFT code, 4 runs (576 atoms): 108 to 110 s each on one H100.", "HSE06 single point of the host alone in the dipole's cell, with a search for lower electronic states, in our DFT code (576 atoms): 79 s on one H200.", "r²SCAN relaxation of carriers that the clean core traps, in the dipole's cell, with a search for lower electronic states, in our DFT code, 2 runs (576 atoms): 54 to 75 s each on one H200.", "HSE06 single point of carriers that the clean core traps, in the dipole's cell, with a search for lower electronic states, in our DFT code (576 atoms): 81 s on one H200.", "dielectric-dependent r²SCAN hybrid single point of the defect in the dipole's cell, with a search for lower electronic states, in our DFT code (576 atoms): 119 s on one H100.", "dielectric-dependent r²SCAN hybrid single point of the host alone in the dipole's cell, with a search for lower electronic states, in our DFT code (576 atoms): 105 s on one H200.", "r²SCAN relaxation of the host alone in the perfect supercell, with a search for lower electronic states, in our DFT code (576 atoms): 35 s on one H200.", "r²SCAN relaxation of the defect in the perfect supercell, with a search for lower electronic states, in our DFT code, 3 runs (576 atoms): 42 to 76 s each on one H100.", "HSE06 single point of the defect in the perfect supercell, with a search for lower electronic states, in our DFT code (576 atoms): 107 s on one H100.", "HSE06 single point of the host alone in the perfect supercell, with a search for lower electronic states, in our DFT code (576 atoms): 79 s on one H200.", "dielectric-dependent r²SCAN hybrid single point of the defect in the perfect supercell, with a search for lower electronic states, in our DFT code (576 atoms): 123 s on one H100.", "dielectric-dependent r²SCAN hybrid single point of the host alone in the perfect supercell, with a search for lower electronic states, in our DFT code (576 atoms): 112 s on one H200."]}